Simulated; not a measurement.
{"formula": "SrMgSbF", "space_group": "P4/nmm", "property": "point defect", "of": {"defect": "interstitial H"}, "method": {"name": "r²SCAN supercell at one k-point, searched from several starting structures in PBEsol, relaxed in VASP, given its energies by single points in our DFT code, corrected for its size, and set against HSE06's band edges", "program": "VASP 6.6.1 for the supercells' structures, with our DFT code for their energies, our DFT code for the band edges and the permittivity, and pydefect 0.10.1 for the correction", "known_error": "Hydrogen's levels were 0.07 eV from measured ones on average in eight semiconductors; formation energies were 0.5 eV off for Schottky and Frenkel pairs, nearly all in halides, and a like calculation of neutral oxygen vacancies was 0.8 eV off. All those tests but the oxygen vacancies' had VASP's energies for the supercells, and not our DFT code's. The cells weren't relaxed again in our DFT code, which would usually change the energies only slightly."}, "notes": ["Charges from +1 to −1 were calculated, in a supercell of 48 atoms whose images lie 10.0 Å apart. There, at one mean-value k-point, away from Γ, VASP relaxed eleven defect structures with PBEsol, and then, with r²SCAN, the best at each charge that the defect held. A relaxation stops, often at its first step in the second functional, once it is predicted to gain under 4 meV more in the first or 8 meV in the second, and that gain is counted. One that runs out of steps may have up to 50 meV left. The size correction (after Kumagai and Oba) uses a static permittivity of 14.8 to 15.7 by axis.", "H₂ is taken as no richer than at 1000 K and 1 bar, and all else is at 0 K. Steam and hydrogen's other gaseous compounds are counted only as solids at 0 K, so in a crystal that hydrogen reduces easily the true formation energy is higher.", "Only its likeliest places were calculated, so a lower one may have been missed. Only the nearest neighbours are listed, so longer bonds may be left out.", "The remaining notes are on the crystal's structure and ground state.", "The gap in r²SCAN is typically 20 to 30% too narrow, by our tests.", "With spin–orbit coupling a gap in r²SCAN is usually too narrow, so it needn't be nearer the real one than the gap without."], "structure": {"origin_choice": 2, "cell": {"a": 4.467, "c": 9.442}, "sites": [["Sr", "2c", 0.25, 0.25, 0.3725], ["Mg", "2a", 0.75, 0.25, 0], ["Sb", "2c", 0.25, 0.25, 0.8121], ["F", "2b", 0.75, 0.25, 0.5]], "relaxed_in": "r²SCAN", "starting_structure": "a calculated one from the Alexandria database"}, "values": {"host_band_gap_eV": 1.69, "stable_charges": [1, -1], "transition_levels": [{"charges": "+1/-1", "above_valence_band_eV": 0.64, "below_conduction_band_eV": 1.05}], "formation_energy_with_fermi_level_at_valence_band_top_eV": {"+1": 1.14, "-1": 2.4}, "formation_energy_with_fermi_level_in_mid_gap_eV": 1.56, "growth_for_these_energies": {"favours_the_defect": "most", "chemical_potentials_from_elements_at_0_K_eV": {"H": -0.71}, "in_equilibrium_with": ["H₂ gas at 1000 K and 1 bar"]}}, "ground_state": {"method": "r²SCAN", "program": "our DFT code", "energy_above_hull_meV_per_atom": 24, "magnetic_order": "none"}, "notes_on_the_results": {"notes": ["Aligned by the mean electrostatic potential, HSE06's valence-band top lies 0.20 eV below r²SCAN's, and its conduction-band bottom 0.03 eV below r²SCAN's, whose gap is 1.52 eV with the supercell's settings. These values leave out spin–orbit coupling, which narrows the ground state's gap by 0.17 eV. Unless it is said below, a deep level stays put while those edges move, so its depth changes by that edge's shift.", "The formation energies and levels are from single points in our DFT code with r²SCAN, at the same k-point, on the structures that VASP relaxed: the perfect cell's and the defect's at charges of +1, 0 and −1, and also as the trapped hole distorts it. The elements' energies are our DFT code's too, as the chemical potentials are. The structures, the spins, the orbitals that decide which states count and the relaxation that follows a capture are VASP's. So are r²SCAN's own gap and band edges above.", "The level (+1/−1) takes more than one electron at once (negative U), and there the charge 0 lies 0.18 eV higher with its hole self-trapped (and its self-interaction taken out).", "At a charge of +1, it has 1 Sb at 1.81 Å and 1 Mg at 2.06 Å. At a charge of −1, it has 4 Mg at 2.27 to 2.32 Å and 1 Sr at 2.37 Å.", "The following capture's numbers are only for information, and aren't settled, since one of its two states is never stable. At a charge of 0 the defect can capture an electron from the conduction-band bottom, which frees 1.23 eV. The atoms then move, by 2.0 amu^½ Å in mass-weighted distance, and give 0.65 eV to phonons, so the emission peaks at 0.58 eV. Of that relaxation, 0.16 eV is the correction for the cell's size, mostly for the ions' polarisation beyond it. The motion and its forces are only those within the cell. By the forces that set off that motion, the phonons' mean energy is 92 meV, and so the Huang–Rhys factor is 7.1. That makes the band 0.58 eV wide at half its height in the cold, and 0.59 eV at 300 K. The two states' parabolas cross 0.13 eV up, which is the classical barrier to capture without light. Any error in HSE06's gap passes into these energies. This capture is at the level (0/−1), 0.45 eV above the valence-band top and 1.23 eV below the conduction-band bottom. That isn't among the levels above, since the state at a charge of 0 misses being stable by 0.18 eV where it comes nearest. In that state the hole traps itself. 37% of its orbital is on one Sb, with 23% on one H nearby. The Sb's 4 bonds to Mg, of 2.91 Å, hardly change, and its 5 bonds to Sr, of 3.52 to 3.97 Å, lengthen by between 0.06 and 0.12 Å.", "With the Fermi level at the valence-band top, the formation energy is 1.95 eV at a charge of 0. By these runs that charge is never stable."]}, "run_times": {"this_property": ["Our DFT code, HSE06 single point with band energies (8 atoms, 75 k-points, bands at 3 k-points): 37 s on 16 vCPUs (AMD EPYC).", "Our DFT code, r²SCAN single point with band energies (8 atoms, 147 k-points, bands at 4 k-points): 7 s on 4 vCPUs (AMD EPYC).", "Our DFT code, r²SCAN DFPT Γ-point phonons, permittivity and Born charges with their ground state (8 atoms, 72 k-points, 200-point k-mesh for the density and further k-points of its own for the field's response): 53 s on 16 vCPUs (AMD EPYC).", "pydefect, finite-size charge corrections, 15 runs: 2 to 4 s each on 4 vCPUs, summing to 39 s.", "Our DFT code, r²SCAN single point, 5 runs (1 k-point): from 28 s (49 atoms, charged cell) to 65 s (49 atoms, spin-polarised) on 4 vCPUs (Intel Xeon), summing to 3.1 min.", "Our DFT code, r²SCAN single point with band energies (8 atoms, 147 k-points, bands at 16 k-points): 13 s on 4 vCPUs (Intel Xeon).", "Its runs, timed or not, include those on the perfect crystal, and any on an element, but not those behind its hull of competing phases."]}}